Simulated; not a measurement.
{"formula": "CuAs2O4", "space_group": "P4_2/mbc", "property": "the electronic and static permittivities, Born charges and optical vibrations at Γ", "method": {"name": "the dielectric response, starting from the crystal as relaxed in r²SCANh", "program": "our DFT code", "run_in": "r²SCAN+rVV10, with HSE06's ε∞", "as_run": ["A magnet's response isn't set up here in r²SCANh, so the crystal was relaxed again in r²SCAN+rVV10. Its cell is then 2.6% smaller, and its gap on the k-mesh is 1.62 eV."], "in_general": "Perturbation theory gives the electronic permittivity and, except in most magnets, the Born charges. Where it can't take the ground state's functional, another stands in. Harmonic vibrations give the ions' part. Against measurements, r²SCAN's electronic permittivity was typically 5% off (HSE06's 2%), at worst 31% high or 66% low, and the top frequency 3%. Across 120 crystals, r²SCAN's static permittivity was typically 4% off below 20, and 21% above. Our DFT code gives the electrons' response and force constants. A repeat uses VASP. Our own scripts take slopes where runs give only forces or Berry phases, impose symmetry and sum rules, find the modes, and apply Gonze and Lee's formulas.", "caveats": ["Our DFT code calculated the vibrations at Γ and the Born charges in r²SCAN+rVV10, from the forces and the Berry phases with atoms moved, for the relaxed crystal, in its magnetic order. Perturbation theory here doesn't take that functional with spin, so the electronic permittivity is HSE06's, on the same structure. In our tests HSE06's electronic permittivity was 5% below the measured one in MnO, and 7 to 25% below PBEsol+U's in four oxides."]}, "notes": ["Our DFT code calculated the vibrations at Γ and the Born charges in r²SCAN+rVV10, from the forces and the Berry phases with atoms moved, for the relaxed crystal, in its magnetic order. Perturbation theory here doesn't take that functional with spin, so the electronic permittivity is HSE06's, on the same structure. In our tests HSE06's electronic permittivity was 5% below the measured one in MnO, and 7 to 25% below PBEsol+U's in four oxides."], "values": {"electronic_permittivity": "3.69 (in HSE06, on the structure from r²SCAN+rVV10)", "static_permittivity": 7.4, "refractive_index": "1.92 (in HSE06, on the structure from r²SCAN+rVV10)", "birefringence": "0.189 (in HSE06, on the structure from r²SCAN+rVV10)", "lowest_optical_vibration_at_Γ_in_cm⁻¹": "35 (in r²SCAN+rVV10)", "highest_vibration_at_Γ_without_the_longitudinal_shift_in_cm⁻¹": "785 (in r²SCAN+rVV10)", "highest_vibration_at_Γ_with_the_longitudinal_shift_in_cm⁻¹": 785}, "structure": {"cell": {"a": 8.657, "c": 5.531}, "sites": [["Cu", "4d", 0, 0.5, 0.25], ["As", "8h", 0.1591, 0.2029, 0], ["O", "8g", 0.2049, 0.7049, 0.25], ["O", "8h", 0.1209, 0.4024, 0]], "relaxed_in": "r²SCANh", "starting_structure": "a measured one from the Crystallography Open Database"}, "notes_on_the_results": {"notes": ["A magnet's response isn't set up here in r²SCANh, so the crystal was relaxed again in r²SCAN+rVV10. Its cell is then 2.6% smaller, and its gap on the k-mesh is 1.62 eV.", "Electronic permittivity ε∞, with the ions held: 3.44 in the plane of a and b and 4.18 along c, with a mean of 3.69. Well below the gap and above the vibrations, the mean gives a refractive index of 1.920, and the birefringence is 0.189, with the higher index for a field along c.", "Born charges in e, as means over directions: Cu +2.05 (principal values +1.84, +2.09 and +2.23), As +2.77 (principal values +1.67, +2.99 and +3.65), O1 −2.05 (principal values −3.86, −1.64 and −0.64), O2 −1.75 (principal values −2.81, −1.45 and −0.98).", "Static permittivity, with the ions free and the cell held: 6.26 in the plane of a and b and 9.76 along c, with a mean of 7.43. Of the 3.74 that the ions add to the mean, 1.65 comes from the vibration at 491 cm⁻¹ (kinetic energy 83% O and 13% As), 0.38 from that at 383 cm⁻¹ (82% O and 16% As) and 0.35 from that at 707 cm⁻¹ (89% O). The lowest vibration that adds 0.1 or more is at 72 cm⁻¹ (54% As, 24% O and 22% Cu), and adds 0.29. The polar vibrations' mean frequency, weighted by what each adds and taken over inverse squares, is 183 cm⁻¹.", "Optical vibrations at Γ, without the longitudinal shift, run from 35 to 785 cm⁻¹, and number 81. The lowest one's kinetic energy is 72% As and 28% O, and the highest one's 90% O and 10% As. With the field that a long polar wave brings, the polar vibrations reach 779 cm⁻¹ at most, so the highest frequency is still the 785 of one that isn't polar.", "For comparison, the crystal was relaxed again and calculated wholly in PBEsol, with a U of 7 eV on Cu, without dispersion forces. Its volume there is 2.3% larger. That gives a mean electronic permittivity of 4.23 and a static one of 8.53, with the lowest vibration at 26 cm⁻¹."]}, "run_times": {"this_calculation": ["Our DFT code, r²SCAN+rVV10 single point (28 atoms, 24 k-points, spin-polarised): 26 s on 4 vCPUs (Intel Xeon).", "Our DFT code, r²SCAN+rVV10 single point (28 atoms, 90 k-points, spin-polarised): 16 s on 16 vCPUs (Intel Xeon).", "Our DFT code, r²SCAN+rVV10 relaxation (28 atoms, 24 k-points, spin-polarised, 8 steps): 16 s on 16 vCPUs (AMD EPYC).", "Our DFT code, r²SCAN+rVV10 single point with band energies, 4 runs (28 atoms, 90 k-points, spin-polarised): from 16 s (bands at 10 k-points) to 38 s (bands at 13 k-points) on 16 vCPUs, summing to 94 s.", "Our DFT code, r²SCAN+rVV10 finite-difference Γ-point phonons with their ground state (28 atoms, 54 k-points, spin-polarised): 26 min on 16 vCPUs (Intel Xeon).", "Our DFT code, r²SCAN+rVV10 single point with Berry-phase polarisation, 14 runs (28 atoms, 96 k-points, spin-polarised): 2.9 to 6.0 min each on 16 vCPUs, summing to 63 min.", "Our DFT code, HSE06 single point (28 atoms, 12 k-points, spin-polarised): 70 s on 16 vCPUs (AMD EPYC).", "Our DFT code, HSE06 DFPT permittivity and Born charges with their ground state (28 atoms, 12 k-points, spin-polarised): 8.8 min on 32 vCPUs (AMD EPYC).", "Our DFT code, PBEsol+U single point, 2 runs (28 atoms, 24 k-points, spin-polarised): 21 s each on 4 vCPUs (Intel Xeon).", "Our DFT code, PBEsol+U search for the lowest filling of the orbitals (28 atoms, 8 k-points, spin-polarised, light settings): 3.6 min on 4 vCPUs (Intel Xeon).", "Our DFT code, PBEsol+U relaxation, 3 runs (28 atoms, spin-polarised): from 18 s (90 k-points, 2 steps) to 44 s (24 k-points, 4 steps) on 16 vCPUs (Intel Xeon), summing to 82 s.", "Our DFT code, PBEsol+U single point with band energies, 2 runs (28 atoms, 90 k-points, spin-polarised): 10 s (bands at 6 k-points) and 14 s (bands at 25 k-points) on 16 vCPUs (AMD EPYC).", "Our DFT code, PBEsol+U DFPT Γ-point phonons, permittivity and Born charges with their ground state (28 atoms, 54 k-points, 96-point k-mesh for the field's response in a reduced basis, spin-polarised): 46 min on 16 vCPUs (Intel Xeon).", "Together these used 42 vCPU-hours."]}}